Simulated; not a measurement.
{"formula": "C5H7N11O6", "space_group": "P-1", "property": "electric field gradients and quadrupole couplings", "method": {"name": "r²SCAN+rVV10", "program": "dft", "known_error": "In our tests on 74 crystals, 83 quadrupole couplings of various elements lay typically 10% from the measured ones, and within 25% four times in five, though small ones can be far off."}, "notes": ["The gradients are for atoms at rest. Vzz is the tensor's principal value of largest size. A coupling is the size of eQVzz/h, for the isotope's tabulated quadrupole moment Q (Stone, IAEA, INDC(NDS)-0833, 2021). A site's number counts its element's sites in the structure's order.", "Our tests had no ²H, and no ¹⁴N in a molecule. Where water or a CH₃, NH₃ or NH₄ group turns, a measured coupling is an average, and can be far smaller."], "caution": "Some of these results are doubtful; see the notes after them.", "structure": {"cell": {"a": 6.704, "b": 7.138, "c": 11.8, "alpha": 92.89, "beta": 102.14, "gamma": 88.89}, "sites": [["C", "2i", 0.1595, 0.1488, 0.1087], ["C", "2i", 0.2356, 0.9705, 0.476], ["C", "2i", 0.2635, 0.8899, 0.3686], ["C", "2i", 0.2685, 0.9853, 0.2636], ["C", "2i", 0.2739, 0.6998, 0.3873], ["H", "2i", 0.108, 0.3075, 0.9691], ["H", "2i", 0.1093, 0.7468, 0.977], ["H", "2i", 0.1297, 0.8744, 0.7221], ["H", "2i", 0.1539, 0.0744, 0.8006], ["H", "2i", 0.2533, 0.5622, 0.5401], ["H", "2i", 0.2939, 0.581, 0.3306], ["H", "2i", 0.4578, 0.1645, 0.0784], ["O", "2i", 0.0699, 0.4925, 0.778], ["O", "2i", 0.1972, 0.2118, 0.6048], ["O", "2i", 0.2483, 0.277, 0.4356], ["O", "2i", 0.3325, 0.561, 0.1374], ["O", "2i", 0.353, 0.5586, 0.7282], ["O", "2i", 0.3904, 0.7432, 0.0075], ["N", "2i", 0.0416, 0.2337, 0.0222], ["N", "2i", 0.0963, 0.0655, 0.1957], ["N", "2i", 0.1083, 0.9388, 0.7979], ["N", "2i", 0.2254, 0.1655, 0.5083], ["N", "2i", 0.2275, 0.8444, 0.5535], ["N", "2i", 0.2513, 0.6826, 0.4974], ["N", "2i", 0.2562, 0.4803, 0.7887], ["N", "2i", 0.3602, 0.1184, 0.1272], ["N", "2i", 0.3412, 0.3631, 0.8774], ["N", "2i", 0.4296, 0.0161, 0.2227], ["N", "2i", 0.4529, 0.6422, 0.0929]], "relaxed_in": "r²SCAN+rVV10", "starting_structure": "a measured one from the Crystallography Open Database"}, "values": {"sites": {"C1": {"Vzz_1e21_V_per_m2": 1.23, "asymmetry": 0.78}, "C2": {"Vzz_1e21_V_per_m2": 1.96, "asymmetry": 0.33}, "C3": {"Vzz_1e21_V_per_m2": -0.73, "asymmetry": 0.5}, "C4": {"Vzz_1e21_V_per_m2": -1.66, "asymmetry": 0.69}, "C5": {"Vzz_1e21_V_per_m2": -2.92, "asymmetry": 0.34}, "H1": {"Vzz_1e21_V_per_m2": 3.39, "asymmetry": 0.17, "isotope": "2H", "quadrupole_coupling_size_MHz": 0.235, "highest_NQR_line_MHz": 0.186}, "H2": {"Vzz_1e21_V_per_m2": 3.08, "asymmetry": 0.18, "isotope": "2H", "quadrupole_coupling_size_MHz": 0.213, "highest_NQR_line_MHz": 0.169}, "H3": {"Vzz_1e21_V_per_m2": 3.26, "asymmetry": 0.19, "isotope": "2H", "quadrupole_coupling_size_MHz": 0.225, "highest_NQR_line_MHz": 0.179}, "H4": {"Vzz_1e21_V_per_m2": 3.47, "asymmetry": 0.19, "isotope": "2H", "quadrupole_coupling_size_MHz": 0.239, "highest_NQR_line_MHz": 0.191}, "H5": {"Vzz_1e21_V_per_m2": 3.31, "asymmetry": 0.12, "isotope": "2H", "quadrupole_coupling_size_MHz": 0.229, "highest_NQR_line_MHz": 0.178}, "H6": {"Vzz_1e21_V_per_m2": 2.83, "asymmetry": 0.07, "isotope": "2H", "quadrupole_coupling_size_MHz": 0.196, "highest_NQR_line_MHz": 0.15}, "H7": {"Vzz_1e21_V_per_m2": 2.77, "asymmetry": 0.21, "isotope": "2H", "quadrupole_coupling_size_MHz": 0.191, "highest_NQR_line_MHz": 0.154}, "O1": {"Vzz_1e21_V_per_m2": -21.1, "asymmetry": 0.88, "isotope": "17O", "quadrupole_coupling_size_MHz": 13.0, "highest_NQR_line_MHz": 3.51}, "O2": {"Vzz_1e21_V_per_m2": -22.2, "asymmetry": 0.66, "isotope": "17O", "quadrupole_coupling_size_MHz": 13.7, "highest_NQR_line_MHz": 3.85}, "O3": {"Vzz_1e21_V_per_m2": -21.6, "asymmetry": 0.75, "isotope": "17O", "quadrupole_coupling_size_MHz": 13.4, "highest_NQR_line_MHz": 3.69}, "O4": {"Vzz_1e21_V_per_m2": -21.9, "asymmetry": 0.83, "isotope": "17O", "quadrupole_coupling_size_MHz": 13.5, "highest_NQR_line_MHz": 3.68}, "O5": {"Vzz_1e21_V_per_m2": -21.5, "asymmetry": 0.84, "isotope": "17O", "quadrupole_coupling_size_MHz": 13.3, "highest_NQR_line_MHz": 3.62}, "O6": {"Vzz_1e21_V_per_m2": 21.6, "asymmetry": 0.66, "isotope": "17O", "quadrupole_coupling_size_MHz": 13.4, "highest_NQR_line_MHz": 3.75}, "N1": {"Vzz_1e21_V_per_m2": -8.09, "asymmetry": 0.48, "Vzz_axis": "at 85° to the line to its nearest atom, an H", "isotope": "14N", "quadrupole_coupling_size_MHz": 4.0, "highest_NQR_line_MHz": 3.48}, "N2": {"Vzz_1e21_V_per_m2": -9.25, "asymmetry": 0.36, "Vzz_axis": "at 89° to its shortest bond (to C)", "isotope": "14N", "quadrupole_coupling_size_MHz": 4.57, "highest_NQR_line_MHz": 3.84}, "N3": {"Vzz_1e21_V_per_m2": -12.7, "asymmetry": 0.87, "Vzz_axis": "at 64° to the line to its nearest atom, an H", "isotope": "14N", "quadrupole_coupling_size_MHz": 6.28, "highest_NQR_line_MHz": 6.07}, "N4": {"Vzz_1e21_V_per_m2": -1.98, "asymmetry": 0.2, "Vzz_axis": "at 62° to its shortest bond (to O)", "isotope": "14N", "quadrupole_coupling_size_MHz": 0.981, "highest_NQR_line_MHz": 0.785}, "N5": {"Vzz_1e21_V_per_m2": -8.93, "asymmetry": 0.57, "Vzz_axis": "at 37° to its shortest bond (to C)", "isotope": "14N", "quadrupole_coupling_size_MHz": 4.41, "highest_NQR_line_MHz": 3.94}, "N6": {"Vzz_1e21_V_per_m2": 5.07, "asymmetry": 0.88, "Vzz_axis": "towards a neighbouring N", "isotope": "14N", "quadrupole_coupling_size_MHz": 2.5, "highest_NQR_line_MHz": 2.43}, "N7": {"Vzz_1e21_V_per_m2": 0.6, "asymmetry": 0.65, "Vzz_axis": "at 20° to its shortest bond (to O)", "isotope": "14N", "quadrupole_coupling_size_MHz": 0.295, "highest_NQR_line_MHz": 0.27}, "N8": {"Vzz_1e21_V_per_m2": -7.9, "asymmetry": 0.77, "Vzz_axis": "at 90° to the line to its nearest atom, an H", "isotope": "14N", "quadrupole_coupling_size_MHz": 3.9, "highest_NQR_line_MHz": 3.68}, "N9": {"Vzz_1e21_V_per_m2": 11.0, "asymmetry": 0.37, "Vzz_axis": "at 32° to its shortest bond (to N)", "isotope": "14N", "quadrupole_coupling_size_MHz": 5.41, "highest_NQR_line_MHz": 4.56}, "N10": {"Vzz_1e21_V_per_m2": -8.81, "asymmetry": 0.84, "Vzz_axis": "at 35° to its shortest bond (to C)", "isotope": "14N", "quadrupole_coupling_size_MHz": 4.35, "highest_NQR_line_MHz": 4.18}, "N11": {"Vzz_1e21_V_per_m2": 0.63, "asymmetry": 0.42, "Vzz_axis": "at 30° to its shortest bond (to O)", "isotope": "14N", "quadrupole_coupling_size_MHz": 0.313, "highest_NQR_line_MHz": 0.268}}}, "ground_state": {"method": "r²SCAN+rVV10", "program": "dft", "energy_above_hull_meV_per_atom": 560, "magnetic_order": "none"}, "notes_on_the_results": {"notes": ["By Löwdin's projections, N2's p orbital along the axis of Vzz holds 1.53 electrons, and the two across it 1.13 each on average; N3's p orbital along the axis of Vzz holds 1.80 electrons, and the two across it 1.16 each on average; N9's p orbital along the axis of Vzz holds 0.90 electrons, and the two across it 1.42 each on average. These counts move charge from anions to cations, so they compare only between sites with like neighbours, and to about 0.03 electron. In our tests such counts followed large changes of a gradient, but not always those of about 10%.", "Where the asymmetry is near 1, Vzz's sign and axis say little.", "The remaining notes are on the crystal's structure and ground state.", "In our tests on crystals of molecules, so narrow a gap in r²SCAN+rVV10 was typically 25 to 40% narrower than HSE06's, which may itself be too narrow."]}, "run_times": {"this_property": ["r²SCAN+rVV10 single point with electric field gradients (58 atoms, 80 k-points): 36 s on 16 vCPUs (Intel Xeon).", "r²SCAN+rVV10 single point (58 atoms, 80 k-points): 64 s on 16 vCPUs (Intel Xeon).", "Together these used 27 vCPU-minutes."]}}